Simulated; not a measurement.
{"formula": "CuGaTe2", "space_group": "I-42d", "property": "point defect", "of": {"defect": "Ni on Cu's site"}, "method": {"name": "r²SCAN+rVV10 supercell at one k-point, searched from several starting structures in PBEsol, corrected for its size, and set against HSE06's band edges", "program": "VASP 6.6.1, with our DFT code for the band edges and the permittivity, and pydefect 0.10.1 for the correction", "known_error": "Twenty-nine levels of Ti to Cu, nearly all in tetrahedral semiconductors, were 0.2 eV from measured ones on average, but both in gaps of over 3.5 eV were 0.8 too high; formation energies were 0.5 eV off for Schottky and Frenkel pairs, nearly all in halides, and a like calculation of neutral oxygen vacancies was 0.8 eV off."}, "notes": ["Charges from +3 to −1 were calculated, in a supercell of 48 atoms whose images lie 11.2 Å apart. There, at one mean-value k-point, away from Γ, VASP relaxed 20 defect structures with PBEsol, and then, with r²SCAN+rVV10, the best at each charge that the defect held. A relaxation stops, often at its first step in the second functional, once it is predicted to gain under 4 meV more in the first or 8 meV in the second, and that gain is counted. One that runs out of steps may have up to 50 meV left. The size correction (after Kumagai and Oba) uses a static permittivity of 13.0 to 13.7 by axis.", "Where Ni has a partly filled d or f shell, its levels are less sure, since r²SCAN misplaces such a shell.", "The remaining notes are on the crystal's structure and ground state.", "r²SCAN+rVV10 puts Cu's and Ag's filled d levels too high, so such a compound's gap is typically 0.6 to 1.1 eV too narrow, and can close.", "With spin–orbit coupling a gap in r²SCAN+rVV10 is usually too narrow, so it needn't be nearer the real one than the gap without."], "caution": "Some of these results are doubtful; see the notes after them.", "structure": {"cell": {"a": 5.998, "c": 11.964}, "sites": [["Cu", "4a", 0, 0, 0], ["Ga", "4b", 0, 0, 0.5], ["Te", "8d", 0.2383, 0.25, 0.125]], "relaxed_in": "r²SCAN+rVV10", "starting_structure": "a calculated one from the Materials Project"}, "values": {"host_band_gap_eV": 1.39, "stable_charges": [1, 0, -1], "transition_levels": [{"charges": "+1/0", "above_valence_band_eV": 0.29, "below_conduction_band_eV": 1.1}, {"charges": "0/-1", "above_valence_band_eV": 0.8, "below_conduction_band_eV": 0.6}], "formation_energy_with_fermi_level_at_valence_band_top_eV": {"+1": 0.26, "0": 0.55, "-1": 1.34}, "formation_energy_with_fermi_level_in_mid_gap_eV": 0.55, "growth_for_these_energies": {"favours_the_defect": "most", "chemical_potentials_from_elements_at_0_K_eV": {"Ni": -0.26, "Cu": -0.19}, "in_equilibrium_with": ["solid CuGa₅Te₈ (structure by analogy)", "solid NiTe₂ from the Materials Project", "solid Ni₃GaTe₂ from OQMD"]}, "unpaired_electrons": {"+1": 2, "0": 1, "-1": 0}, "capture_of_a_carrier": {"charge_before": -1, "captures": "hole", "zero_phonon_line_eV": 0.8, "relaxation_energy_eV": 0.1, "mean_phonon_energy_meV": 15, "huang_rhys_factor": 6.6, "classical_barrier_to_nonradiative_capture_eV": 1.22, "emission_peak_if_radiative_eV": 0.7, "emission_width_at_300_K_eV": 0.17}}, "ground_state": {"method": "r²SCAN+rVV10", "program": "our DFT code", "energy_above_hull_meV_per_atom": 0, "magnetic_order": "none"}, "notes_on_the_results": {"notes": ["Aligned by the mean electrostatic potential, HSE06's valence-band top lies 0.40 eV below r²SCAN+rVV10's, and its conduction-band bottom 0.21 eV above r²SCAN+rVV10's, whose gap is 0.78 eV with the supercell's settings. These values leave out spin–orbit coupling, which narrows the ground state's gap by 0.19 eV. Unless it is said below, a deep level stays put while those edges move, so its depth changes by that edge's shift.", "At a charge of +1, with two unpaired electrons and 57% of the atoms' spin on one Ni, it has 4 Te at 2.52 Å, where Cu had 4 Te at 2.55 Å. At a charge of 0, with one unpaired electron and 76% of the atoms' spin on one Ni, it has 4 Te at 2.51 Å, where Cu had 4 Te at 2.55 Å. At a charge of −1, it has 4 Te at 2.46 Å, where Cu had 4 Te at 2.55 Å.", "At a charge of −1 the defect can capture a hole from the valence-band top, which frees 0.80 eV. The atoms then move, by 2.2 amu^½ Å in mass-weighted distance, and give 0.10 eV to phonons, so the emission peaks at 0.70 eV. By the forces that set off that motion, the phonons' mean energy is 15 meV, and so the Huang–Rhys factor is 6.6. That makes the band 0.09 eV wide at half its height in the cold, and 0.17 eV at 300 K. The two states' parabolas cross 1.2 eV up, which is the classical barrier to capture without light. Any error in HSE06's gap passes into these energies. Stiff modes rule the phonons' mean energy, so the Huang–Rhys factor is a lower bound. This isn't the light of a transition within Ni's own d or f shells, which wasn't calculated. In our tests in GaN, this method's emission peaks were 0.15 to 0.9 eV too low.", "With the Fermi level less than 0.05 eV below the conduction-band bottom its energy is below zero, so it would form until it had pushed the Fermi level back.", "The level (+1/0) lies inside r²SCAN's own valence band, and would leave the gap if it moved with that edge to HSE06's. Only the nearest neighbours are listed, so longer bonds may be left out.", "The remaining notes are on the crystal's structure and ground state.", "Learned potentials relaxed some other structures of this formula and put them higher, and DFT didn't calculate them, so one may still be lower."]}, "run_times": {"this_property": ["Our DFT code, r²SCAN single point, 2 runs (8 atoms): 7 s (75 k-points) and 12 s (200 k-points) on 4 vCPUs (AMD EPYC).", "Our DFT code, r²SCAN single point with band energies, 3 runs (8 atoms): from 9 s (147 k-points, bands at 3 k-points) to 21 s (147 k-points, bands at 70 k-points) on 4 vCPUs (AMD EPYC), summing to 39 s.", "Our DFT code, HSE06 single point with band energies (8 atoms, 75 k-points, bands at 2 k-points): 49 s on 16 vCPUs (AMD EPYC).", "Our DFT code, r²SCAN DFPT Γ-point phonons, permittivity and Born charges with their ground state (8 atoms, 147 k-points, further k-points of its own for the field's response): 54 s on 16 vCPUs (AMD EPYC).", "pydefect, finite-size charge corrections, 21 runs: 2 to 3 s each on 4 vCPUs, summing to 51 s.", "Its runs, timed or not, include those on the perfect crystal, and any on an element, but not those behind its hull of competing phases."]}}